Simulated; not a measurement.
{"formula": "Zr2Co2Ag", "space_group": "P4/mbm", "property": "Bader charges", "method": {"name": "r²SCAN, with Bader's analysis of the density", "program": "our DFT code", "known_error": "In our tests on over 100 crystals, our DFT code's and VASP's mean charges of an element differed by 0.01 e in the median, and by about 0.3 e at most, in perchlorates, where our DFT code's match a calculation with all the electrons."}, "notes": ["A Bader charge is not an oxidation state: in a salt it's usually smaller, and in an alloy it also counts how the atoms share the space.", "Our own script averages the atoms' charges, and gives any maximum of the density on a bond between two like atoms of a non-metal or metalloid to those atoms.", "Electrons between the atoms, as in an electride, count as an atom's unless the density has a maximum there.", "The remaining notes are on the crystal's structure and ground state.", "r²SCAN puts the magnetic metals Cr, Fe and Co too low in energy beside many of their compounds, so one that has been made can seem unstable, most of all where that element is among its competing phases.", "r²SCAN can give a metal moments that are too large, or that the real one lacks, and can choose the wrong order."], "structure": {"cell": {"a": 7.129, "c": 3.283}, "sites": [["Zr", "4g", 0.1751, 0.6751, 0], ["Co", "4h", 0.3808, 0.8808, 0.5], ["Ag", "2b", 0, 0, 0.5]], "relaxed_in": "r²SCAN", "starting_structure": "a calculated one from the Alexandria database"}, "values": {"mean_charges_e": {"Zr": 1.47, "Co": -1.07, "Ag": -0.8}, "mean_basin_volumes_Å3": {"Zr": 14.3, "Co": 16.8, "Ag": 21.4}}, "ground_state": {"method": "r²SCAN", "program": "our DFT code", "energy_above_hull_meV_per_atom": 94, "magnetic_order": "antiferromagnetic"}, "run_times": {"this_property": ["Our DFT code, r²SCAN single point with Bader charges (10 atoms, 500 k-points, spin-polarised): 39 s on 16 vCPUs (AMD EPYC)."]}}